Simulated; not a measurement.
{"formula": "Ag5Al2F12", "space_group": "C2/m", "property": "Bader charges", "method": {"name": "r²SCAN, with Bader's analysis of the density", "program": "our DFT code", "known_error": "In our tests on over 100 crystals, our DFT code's and VASP's mean charges of an element differed by 0.01 e in the median, and by about 0.3 e at most, in perchlorates, where our DFT code's match a calculation with all the electrons."}, "notes": ["Sites are numbered by element in the order of the structure's list, and are given only where an element's atoms differ by 0.05 e or more.", "A Bader charge is not an oxidation state: in a salt it's usually smaller, and in an alloy it also counts how the atoms share the space.", "Our own script averages the atoms' charges, and gives any maximum of the density on a bond between two like atoms of a non-metal or metalloid to those atoms.", "The remaining notes are on the crystal's structure and ground state.", "r²SCAN can choose the wrong magnetic order, or give one to a crystal that really has none."], "caution": "The crystal's structure or ground state is in some doubt; see the notes after the results.", "values": {"mean_charges_e": {"Ag": 0.9, "Al": 2.63, "F": -0.81}, "charges_of_unlike_sites_e": {"Ag1": 1.18, "Ag2": 0.81, "Ag3": 0.83, "F1": -0.89, "F2": -0.89, "F3": -0.7, "F4": -0.85}, "mean_basin_volumes_Å3": {"Ag": 18.7, "Al": 3.1, "F": 13.6}}, "structure": {"cell": {"a": 12.881, "b": 5.748, "c": 7.482, "beta": 108.1}, "sites": [["Ag", "2a", 0, 0, 0], ["Ag", "4i", 0.2907, 0, 0.1135], ["Ag", "4i", 0.2994, 0, 0.6808], ["Al", "4h", 0, 0.2493, 0.5], ["F", "4i", 0.0054, 0, 0.66], ["F", "4i", 0.495, 0, 0.3368], ["F", "8j", 0.132, 0.2405, 0.0616], ["F", "8j", 0.1426, 0.2568, 0.5642]], "relaxed_in": "r²SCAN", "starting_structure": "a calculated one from the Alexandria database"}, "ground_state": {"method": "r²SCAN", "program": "our DFT code", "energy_above_hull_meV_per_atom": 66, "magnetic_order": "antiferromagnetic"}, "notes_on_the_results": {"notes": ["The remaining notes are on the crystal's structure and ground state.", "Without a U, the gap in r²SCAN of a compound with moments on an open d shell can be several times too narrow."]}, "run_times": {"this_property": ["Our DFT code, r²SCAN single point with Bader charges (38 atoms, 90 k-points, spin-polarised): 2.0 min on 16 vCPUs (AMD EPYC)."]}}